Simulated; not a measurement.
{"material": "amorphous Sn₆₉Ga₂₅In₆ oxide", "family": "amorphous oxide semiconductors", "design": {"base": "Sn", "second": "Ga", "second_percent": 25, "third": "In", "third_percent": 6, "fourth": null, "fourth_percent": 0}, "nominal_atomic_percent": {"Ga": 8.79, "In": 2.11, "O": 64.85, "Sn": 24.25}, "method": "The learned potential PET-MAD-S 1.6 cooled 6 melts of about 100 atoms (starting temperature 3200 to 3800 K) at 71 to 84 K/ps, with its pressure corrected to DFT's, to 45% of their starting temperature, and then to 300 K in a few ps. r²SCAN+rVV10 then relaxed each glass's atoms and volume at 0 K. Springs kept the hot anions from pairing. So fast a quench leaves more disorder than a real glass has, and the composition may really crystallise or unmix. VASP then calculated the cells in r²SCAN+rVV10 at one k-point, without spin. A cell counts as relaxed if no force is over 0.15 eV/Å. A learned potential proposes how the ions follow a strain or a field, and directions in which it slides are pinned. That can leave one cell's modulus a fifth too high. The moduli are Voigt's averages, an upper bound. Neighbours are counted within 1.32 times the cation's usual distance to its three nearest anions, and their means are over the cations. The mean bond length averages each kind of bond's median. The formation energy is from the elements' crystals and molecules, whose runs had their own cutoff and k-meshes, with no correction. The electrons' responses are plain r²SCAN's. ε∞ is from our DFT code, by perturbation theory on a 3×3×3 mesh, with the cells as VASP had relaxed them. The ions' part of κ is VASP's, with Born charges from a finite field at one k-point. The spectrum is VASP's, of independent electrons on a 3×3×3 mesh, with the empty bands raised by HSE06's shift. Tauc's line is fitted where α is 30,000 to 200,000 per cm, and no gap is given where it ends well below the cells' lowest transitions. The index is at 633 nm, from our DFT code's ε∞, with that spectrum's dispersion.", "check_against_measurements": {"summary": "Against measurements on dense films and bulk glasses of oxides and oxynitrides, this method's mean error, and its root-mean-square error in a change, were: density 1% low and 5% (45 cases); Young's modulus 18% low and 21% (29 cases); index 1% high and 3% (34 cases); dielectric constant κ 3% low and 37% (76 cases); Tauc gap 13% low and 23% (31 cases, and 1 with no value). Over amorphous materials of all sorts, they were 1% high and 2% for 50 bond lengths, and 1% high and 13% for 53 coordination numbers. No formation energy or thermal conductivity was compared. Those cases had ε∞ from VASP's finite field at one k-point, so the index and κ with our DFT code's ε∞ haven't been compared with measurements.", "properties": {"density": {"bar": "met", "least_change_taken_as_resolved": "12%"}, "Young's modulus": {"bar": "missed, with an error in a change of 21% (23% among films), against a bar of 11% and 64% for predicting no change", "least_change_taken_as_resolved": "26%"}, "refractive index": {"bar": "missed, with an error in a change of 4.1% among films, against a bar of 3.5% and 19% for predicting no change", "least_change_taken_as_resolved": "7%"}, "dielectric constant κ": {"bar": "missed, with an error in a change of 37% (45% among films), against a bar of 15% and 90% for predicting no change", "least_change_taken_as_resolved": "57%"}, "mean bond length": {"bar": "missed, with an error in a change of 2.7% among films, against a bar of 2% and 22% for predicting no change", "least_change_taken_as_resolved": "4%"}, "mean coordination number": {"bar": "missed, with an error in a change of 13% (15% among films), against a bar of 10% and 69% for predicting no change", "least_change_taken_as_resolved": "17%"}}}, "density_g_per_cm3": {"mean": 6.376, "standard_error": 0.033, "cells": 6}, "youngs_modulus_gpa": {"mean": 134.358, "standard_error": 3.477, "cells": 6}, "refractive_index": {"mean": 2.102, "standard_error": 0.005, "cells": 4}, "static_dielectric_constant": {"mean": 13.784, "standard_error": 0.557, "cells": 4}, "mean_coordination": {"mean": 5.602, "standard_error": 0.03, "cells": 6}, "mean_bond_length_angstrom": {"mean": 2.039, "standard_error": 0.002, "cells": 6}, "formation_energy_ev_per_atom": {"mean": -1.805, "standard_error": 0.004, "cells": 6}, "reuss_lower_bound_on_youngs_modulus_gpa": 124.557, "neighbours": {"Ga": {"O": {"number": 4.792, "median_distance_angstrom": 1.905}}, "In": {"O": {"number": 6.0, "median_distance_angstrom": 2.173}}, "O": {"Ga": {"number": 0.653, "median_distance_angstrom": 1.905}, "In": {"number": 0.201, "median_distance_angstrom": 2.173}, "Sn": {"number": 2.185, "median_distance_angstrom": 2.067}}, "Sn": {"O": {"number": 5.862, "median_distance_angstrom": 2.067}}}, "notes_on_the_results": {"remarks": ["HSE06's highest filled and lowest empty levels at Γ, which may be a defect's, lie 2.35, 2.49, 2.29, 2.41 eV apart in the cells. It puts the six levels on each side of the gap 1.13 eV further apart, on average, than r²SCAN does.", "No Tauc gap is given, since the fitted line ends below the cells' lowest transitions.", "The cells' own indices are 2.103, 2.088, 2.111, 2.106, and those cells' mean density is 6.371 g/cm³."]}, "run_times": ["r²SCAN response to a field in our DFT code, 4 runs (97 to 102 atoms): 28 to 37 s each on one H100."]}